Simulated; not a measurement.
{"property": "migration barrier, by several methods", "host": "ZnS", "host_structure": "zinc-blende", "defect": "interstitial Sn", "charge": 2, "unpaired_electrons": 0, "definition": "The highest point of the lowest path that was found on which the guest can travel without end in at least one direction, counted from the defect's lowest form (a form is a relaxed local minimum), at a fixed charge and spin. As for diffusion in equilibrium, the path needn't pass through that form, though a guest that starts there has to get out of it first. The guest may take a host atom's site while that atom stays beside it (within 3.3 Å for the lowest form, unless the path has a lower one, and about 4.7 Å on the way, or 0.3 Å more in the larger cell). It leaves out the energy to form the defect, and any trapping at others. That path is r²SCAN's, for travel in all three dimensions. A rough first look in r²SCAN tried the charges +4, +2 and 0. This one was taken as the lowest of those over part of the gap. It needn't be the stable one at a given Fermi level.", "in_every_method": "The structures are r²SCAN's, in fixed supercells on the host's r²SCAN lattice, and the other methods' values are at those. A method shares the doubts of those that it builds on. There is no zero-point, thermal or spin–orbit term, and the two functionals have no added dispersion term. The values are for supercells with no spin polarisation, and a state with opposite moments on two parts of the defect can be lower. A charged cell has a uniform background, and no correction, which would nearly cancel in a barrier.", "check_against_measurements": "Only the two functionals were set against measurements of anything like this defect. The search can miss a lower form or path, which no later method would mend, and a measured barrier can include trapping or be along a harder direction.", "methods": [{"method": "r²SCAN", "program": "dft", "how": "Plane-wave PAW DFT, on the host's r²SCAN lattice, with the supercell fixed and all atoms free. Forms were relaxed from many starts and joined by climbing-image elastic bands, in r²SCAN at 420 eV, in 64 sites with 2×2×2 k-points. The search then went on from its low forms and hops in 216 sites with one mean-value k-point. In all it took 105 relaxations and 78 bands in r²SCAN. r²SCAN's barrier is from single points on the deciding structures, at 520 eV with 2×2×2 k-points. Those runs were made earlier, and aren't among the times below.", "known_error": "It missed 10 loosely measured barriers of interstitials, most in nitrides, by 0.43 eV on average (at worst 1.15 too low).", "doubts": ["Some of these results are doubtful; see the notes after them."], "barrier_eV": 0.34, "notes_on_the_results": {"doubts": ["In r²SCAN a form with the displaced host atom further from the guest, or the host further rearranged, lies up to 0.2 eV below the lowest compact form. It isn't the zero here, so the barrier may be too low by that much, or the defect may break up before it travels."]}}, {"method": "HSE06", "program": "dft", "how": "r²SCAN's value, plus the change from r²SCAN to HSE06 in self-consistent single points, in 64 sites at 520 eV with 2×2×2 k-points.", "known_error": "With its own structures it did about as well as r²SCAN on those.", "barrier_eV": 0.38}, {"method": "RPA+ on r²SCAN's orbitals", "program": "dft", "how": "r²SCAN's value, plus the change from r²SCAN to exact exchange with random-phase correlation and a local short-range correction, evaluated once on r²SCAN's orbitals. That is for the whole cell of 64 sites at 500 eV, without the cores' correlation, at the one k-point (½, ½, 0).", "known_error": "It wasn't checked on this sort of defect, and was no nearer than r²SCAN to other guests' measured barriers. Another k-point moved its change by up to 0.24 eV in a test with a small gap, and by 0.03 or less in four others.", "barrier_eV": 0.42, "each_run_with_its_scf": ["17.9 minutes on 32 vCPUs, with 18 GiB", "12.9 minutes on 32 vCPUs, with 18 GiB"]}, {"method": "RPA+ on HSE06's orbitals", "program": "dft", "how": "HSE06's value, plus the change from HSE06 to exact exchange with random-phase correlation and a local short-range correction, evaluated once on HSE06's orbitals. That is for the whole cell of 64 sites at 500 eV, without the cores' correlation, at the one k-point (½, ½, 0).", "known_error": "It wasn't checked on this sort of defect, and was no nearer than r²SCAN to other guests' measured barriers. Other k-points moved its change by up to 0.05 eV in five hops in Si and Ge.", "barrier_eV": 0.43, "each_run_with_its_scf": ["18.4 minutes on 32 vCPUs, with 24 GiB", "22.5 minutes on 32 vCPUs, with 24 GiB"]}, {"method": "CCSD(T) embedded in RPA+", "program": "dft", "how": "The value in RPA+ on HSE06's orbitals, plus the change when coupled cluster with singles, doubles and perturbative triples replaces it for 80 electrons on and around 1 Sn, 2 Zn and 6 S, in the same cell and at the same k-point. It keeps about 8 to 11 virtual natural orbitals for each occupied one, with an MP2 correction for more. The rest of the crystal stays in RPA+.", "known_error": "It wasn't checked on this sort of defect, and was no nearer than r²SCAN to other guests' measured barriers. A larger region or more virtual orbitals moved it by up to 0.03 eV in five simple closed-shell hops.", "barrier_eV": 0.43, "each_run_with_its_scf_and_rpa": ["107.1 minutes on 60 vCPUs, with 50 GiB", "96.3 minutes on 60 vCPUs, with 51 GiB"]}], "warnings_in_those_runs": {"correlation_precision": "With these settings, the correlated method runs partly below double precision."}, "structures": {"about": "r²SCAN's places in the smaller cell, in Å, of the atoms near the change, at the minimum and then at the saddle, where like atoms are paired by nearness. The saddle needn't lie beside the minimum, so the arrows needn't show a single hop, and an atom's periodic image may be nearer to the guest than the place that is shown. A star marks CCSD(T)'s region.", "unit_cell_ang": [[5.389, 0.0, 0.0], [0.0, 5.389, 0.0], [0.0, 0.0, 5.389]], "supercell_ang": [[0.0, -10.778, 0.0], [-10.778, 0.0, 0.0], [0.0, 0.0, -10.778]], "atoms": ["Sn* 0.00 0.00 0.00 → -0.41 0.61 0.61", "Zn* 0.33 -3.11 -0.33 → 0.03 -1.82 -0.86", "S* 1.65 -1.73 -1.65 → 1.91 -1.93 -1.92", "S* -1.20 -2.33 1.19 → -1.10 -2.12 1.03", "S* 1.78 -4.54 0.90 → 1.80 -4.53 0.90", "S* -0.91 -4.54 -1.78 → -0.88 -4.47 -1.79", "S* 2.07 1.10 1.07 → 2.02 1.06 1.09", "S* -1.07 1.10 -2.07 → -0.96 0.86 -1.93", "Zn* 0.49 2.29 2.34 → 0.55 2.44 2.49", "Zn -2.34 2.29 -0.50 → -2.40 2.31 -0.53", "Zn 0.42 -3.12 -3.23 → 0.48 -3.25 -3.30", "Zn 0.47 -3.34 2.54 → 0.49 -3.30 2.34", "Zn -2.54 -3.34 -0.47 → -2.48 -3.35 -0.49", "Zn -2.34 -0.47 2.34 → -2.45 -0.34 2.43", "Zn 3.23 -3.12 -0.43 → 3.19 -3.23 -0.42", "Zn 0.44 -6.04 -0.45 → 0.46 -5.86 -0.45", "S -0.92 3.51 0.92 → -0.89 3.57 0.90", "S -0.89 0.86 3.57 → -0.90 0.93 3.68", "S -3.57 0.86 0.88 → -3.67 0.91 0.89"]}, "run_times": ["r²SCAN single point, in the DFT code, 2 runs (65 atoms): 15 to 18 s each on 16 vCPUs (AMD EPYC).", "HSE06 single point, in the DFT code, 2 runs (65 atoms): 89 to 91 s each on 16 vCPUs (AMD EPYC).", "RPA+ single point on r²SCAN's orbitals, in the DFT code, 2 runs (65 atoms): 773 to 1,075 s each on 32 vCPUs (AMD EPYC).", "RPA+ single point on HSE06's orbitals, in the DFT code, 2 runs (65 atoms): 1,109 to 1,354 s each on 32 vCPUs (AMD EPYC).", "CCSD(T) within RPA+ single point on HSE06's orbitals, in the DFT code, 2 runs (65 atoms): 5,782 to 6,429 s each on 60 vCPUs (Intel Xeon)."]}